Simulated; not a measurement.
{"formula": "YbGa2", "space_group": "P6/mmm", "property": "Bader charges", "method": {"name": "r²SCAN, with Bader's analysis of the density", "program": "our DFT code", "known_error": "In our tests on over 100 crystals, our DFT code's and VASP's mean charges of an element differed by 0.01 e in the median, and by about 0.3 e at most, in perchlorates, where our DFT code's match a calculation with all the electrons."}, "notes": ["A Bader charge is not an oxidation state: in a salt it's usually smaller, and in an alloy it also counts how the atoms share the space.", "Our own script averages the atoms' charges, and gives any maximum of the density on a bond between two like atoms of a non-metal or metalloid to those atoms.", "Electrons between the atoms, as in an electride, count as an atom's unless the density has a maximum there.", "The values leave out spin–orbit coupling.", "The remaining notes are on the crystal's structure and ground state.", "A real form can lie above another if it is made at high pressure or temperature. DFT can also misrank two forms, as r²SCAN puts rutile above anatase, and hcp Co above bcc.", "r²SCAN binds trivalent Yb too weakly, by about 0.6 eV for each Yb atom beyond its usual error, and divalent YbCl₂ by 0.4, in our tests against measurement. It also puts Yb's filled 4f levels too high, which narrows the gap of a compound of divalent Yb or closes it."], "caution": "The crystal's structure or ground state is in some doubt; see the notes after the results.", "structure": {"cell": {"a": 4.323, "c": 3.787}, "sites": [["Yb", "1a", 0, 0, 0], ["Ga", "2d", "1/3", "2/3", 0.5]], "relaxed_in": "r²SCAN", "starting_structure": "a calculated one from the Materials Project"}, "values": {"mean_charges_e": {"Yb": 1.35, "Ga": -0.68}, "mean_basin_volumes_Å3": {"Yb": 16.8, "Ga": 22.2}}, "ground_state": {"method": "r²SCAN", "program": "our DFT code", "energy_above_hull_meV_per_atom": 37, "magnetic_order": "none"}, "notes_on_the_results": {"notes": ["The remaining notes are on the crystal's structure and ground state.", "The crystal lies 37 meV per atom above another structure of this formula, a measured one (COD 4303251) in space group P6_3/mmc.", "Spin–orbit coupling takes the ground state's density of states at the Fermi level from 0.67 to 1.27 per eV per atom. So large a change may come from a sharp peak, and is then unreliable."]}, "run_times": {"this_property": ["Our DFT code, r²SCAN single point with Bader charges (3 atoms, 4,608 k-points): 24 s on 4 vCPUs (AMD EPYC)."]}}